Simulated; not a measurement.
{"formula": "Pd8CuAs2", "space_group": "Cm", "property": "Bader charges", "method": {"name": "r²SCAN, with Bader's analysis of the density", "program": "our DFT code", "known_error": "In our tests on over 100 crystals, our DFT code's and VASP's mean charges of an element differed by 0.01 e in the median, and by about 0.3 e at most, in perchlorates, where our DFT code's match a calculation with all the electrons."}, "notes": ["Sites are numbered by element in the order of the structure's list, and are given only where an element's atoms differ by 0.05 e or more.", "A Bader charge is not an oxidation state: in a salt it's usually smaller, and in an alloy it also counts how the atoms share the space.", "Our own script averages the atoms' charges, and gives any maximum of the density on a bond between two like atoms of a non-metal or metalloid to those atoms.", "Electrons between the atoms, as in an electride, count as an atom's unless the density has a maximum there."], "structure": {"cell": {"a": 6.95, "b": 12.671, "c": 4.688, "beta": 126.19}, "sites": [["Pd", "2a", 0, 0, 0], ["Pd", "2a", 0.2319, 0, 0.7151], ["Pd", "4b", 0.1075, 0.3854, 0.7724], ["Pd", "4b", 0.39, 0.1936, 0.0719], ["Pd", "4b", 0.4004, 0.3306, 0.5483], ["Cu", "2a", 0.6422, 0, 0.3066], ["As", "4b", 0.1783, 0.16, 0.359]], "relaxed_in": "r²SCAN", "starting_structure": "a calculated one from the Alexandria database"}, "values": {"mean_charges_e": {"Pd": -0.09, "Cu": 0.26, "As": 0.24}, "charges_of_unlike_sites_e": {"Pd1": -0.12, "Pd2": -0.12, "Pd3": -0.09, "Pd4": -0.07, "Pd5": -0.09}, "mean_basin_volumes_Å3": {"Pd": 15.8, "Cu": 12.2, "As": 14.0}}, "ground_state": {"method": "r²SCAN", "program": "our DFT code", "energy_above_hull_meV_per_atom": 48, "magnetic_order": "none"}, "run_times": {"this_property": ["Our DFT code, r²SCAN single point with Bader charges (11 atoms, 528 k-points): 27 s on 16 vCPUs (AMD EPYC)."]}}